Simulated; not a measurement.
{"formula": "BaCa2ZnF8", "space_group": "P-1", "property": "phonon spectrum", "method": {"name": "harmonic phonons by finite displacements in r²SCAN", "program": "Our DFT code for the forces and phonopy 4.13 for the interpolation, with our own scripts for the force constants and sums", "known_error": "In our tests of r²SCAN, 11 of 136 crystals with a measured structure had an imaginary mode, and in 7 crystals whose lowest mode was at 20i to 73i cm⁻¹, VASP's lay within 9 cm⁻¹ of it."}, "notes": ["The force constants are from frozen waves at 8 distinct wavevectors, on a superlattice that is at least 8 Å across.", "The LO–TO splitting is from Born charges and ε∞ found by perturbation theory in our DFT code with r²SCAN.", "The optical frequencies at Γ are without the shift of the longitudinal modes.", "The zone's boundary is listed only where a wave doubles the cell.", "The dispersion's lines are in the reciprocal axes of the conventional cell, and run from Γ up to the wave that doubles the primitive cell. A point with * is interpolated, which is least sure for the lowest branches, and can make a real mode imaginary. At ζ = 0 the longitudinal modes have their shift for that direction. On a superlattice under 10 Å across, a low mode with * can be off by half or more, as one was in our test of HfVGe.", "A negative frequency is an imaginary one.", "Wavevectors q are in the reciprocal axes of the conventional cell.", "The remaining notes are on the crystal's structure and ground state.", "The gap of a halide in r²SCAN is typically 25 to 35% too narrow, by our tests."], "caution": "Some of these results are doubtful; see the notes after them.", "structure": {"cell": {"a": 4.345, "b": 5.444, "c": 7.574, "alpha": 90.92, "beta": 85.96, "gamma": 87.83}, "sites": [["Ba", "1a", 0, 0, 0], ["Ca", "2i", 0.4488, 0.5117, 0.2677], ["Zn", "1b", 0, 0, 0.5], ["F", "2i", 0.0657, 0.3111, 0.7292], ["F", "2i", 0.1638, 0.171, 0.297], ["F", "2i", 0.3577, 0.7486, 0.5141], ["F", "2i", 0.4911, 0.7294, 1.0036]], "relaxed_in": "r²SCAN", "starting_structure": "a calculated one from the Alexandria database"}, "values": {"has_imaginary_modes": true, "most_imaginary_frequency_cm-1": -94, "most_imaginary_at": "q = (1/2, 0, 0)", "highest_frequency_cm-1": 535, "optical_frequencies_at_gamma_cm-1": [-88, 68, 72, 104, 105, 124, 136, 148, 161, 169, 176, 202, 204, 215, 217, 227, 237, 252, 259, 266, 273, 276, 285, 286, 302, 304, 312, 345, 350, 354, 394, 474, 485], "highest_longitudinal_frequency_at_gamma_cm-1": 535, "frequencies_at_zone_boundary_cm-1": {"q = (1/2, 0, 0)": [-94, 59, 60, 84, 86, 99, 109, 129, 139, 143, 158, 170, 176, 189, 194, 195, 209, 215, 229, 237, 241, 249, 256, 264, 269, 295, 296, 308, 320, 353, 366, 376, 378, 398, 470, 484], "q = (1/2, 1/2, 0)": [-92, 55, 66, 75, 84, 100, 110, 110, 145, 158, 166, 177, 181, 196, 197, 209, 221, 222, 229, 230, 244, 269, 269, 275, 280, 282, 301, 319, 322, 336, 344, 359, 370, 379, 466, 484], "q = (1/2, 0, 1/2)": [-88, 41, 74, 77, 88, 96, 109, 134, 141, 152, 165, 178, 181, 191, 196, 198, 203, 217, 228, 233, 239, 247, 254, 256, 261, 279, 290, 321, 327, 335, 362, 376, 394, 397, 471, 489], "q = (1/2, 1/2, 1/2)": [-88, 17, 77, 79, 96, 116, 125, 130, 133, 154, 163, 173, 180, 193, 199, 200, 217, 230, 232, 235, 240, 246, 268, 275, 285, 290, 300, 302, 318, 338, 346, 362, 371, 385, 466, 488], "q = (0, 1/2, 1/2)": [-77, 43, 76, 84, 87, 89, 111, 113, 121, 139, 144, 147, 187, 193, 199, 207, 210, 223, 231, 242, 246, 259, 261, 272, 278, 283, 290, 314, 315, 329, 345, 371, 390, 393, 482, 498], "q = (0, 1/2, 0)": [-73, 47, 54, 62, 87, 95, 100, 109, 132, 139, 146, 161, 161, 185, 186, 212, 216, 233, 242, 243, 249, 253, 258, 268, 282, 290, 296, 307, 321, 332, 347, 357, 393, 399, 486, 495], "q = (0, 0, 1/2)": [-54, 24, 47, 53, 71, 73, 100, 118, 121, 128, 152, 163, 172, 185, 193, 206, 223, 225, 230, 238, 249, 256, 265, 272, 276, 280, 292, 307, 316, 318, 348, 386, 394, 394, 473, 520]}, "dispersion_cm-1": {"(ζ, 0, 0)": {"ζ = 0": [-88, 0, 0, 0, 68, 83, 104, 105, 133, 146, 148, 161, 169, 177, 202, 204, 215, 217, 227, 238, 259, 263, 273, 275, 279, 286, 300, 302, 312, 341, 350, 354, 394, 426, 474, 493], "ζ = 1/4*": [-90, 45, 52, 58, 75, 91, 101, 117, 136, 149, 159, 167, 174, 187, 196, 200, 205, 215, 230, 234, 241, 256, 262, 271, 275, 290, 294, 311, 313, 343, 359, 370, 386, 415, 471, 489], "ζ = 1/2": [-94, 59, 60, 84, 86, 99, 109, 129, 139, 143, 158, 170, 176, 189, 194, 195, 209, 215, 229, 237, 241, 249, 256, 264, 269, 295, 296, 308, 320, 353, 366, 376, 378, 398, 470, 484]}, "(0, ζ, 0)": {"ζ = 0": [-60, 0, 0, 0, 68, 72, 104, 113, 124, 139, 148, 163, 169, 178, 202, 207, 217, 225, 227, 244, 259, 264, 272, 273, 278, 286, 297, 302, 312, 318, 350, 352, 394, 420, 474, 510], "ζ = 1/4*": [-69, 32, 41, 61, 74, 86, 101, 115, 121, 127, 149, 160, 176, 185, 190, 210, 220, 226, 230, 243, 253, 259, 265, 274, 276, 290, 297, 303, 313, 327, 351, 355, 391, 412, 477, 505], "ζ = 1/2": [-73, 47, 54, 62, 87, 95, 100, 109, 132, 139, 146, 161, 161, 185, 186, 212, 216, 233, 242, 243, 249, 253, 258, 268, 282, 290, 296, 307, 321, 332, 347, 357, 393, 399, 486, 495]}, "(0, 0, ζ)": {"ζ = 0": [-61, 0, 0, 0, 68, 73, 104, 105, 126, 136, 148, 161, 169, 182, 202, 206, 217, 219, 227, 242, 257, 259, 269, 273, 283, 286, 299, 302, 312, 337, 350, 350, 394, 406, 474, 520], "ζ = 1/4*": [-58, 20, 29, 51, 62, 77, 93, 112, 123, 134, 153, 161, 175, 180, 201, 206, 211, 221, 235, 240, 254, 257, 266, 273, 281, 282, 294, 307, 312, 325, 347, 372, 392, 403, 473, 520], "ζ = 1/2": [-54, 24, 47, 53, 71, 73, 100, 118, 121, 128, 152, 163, 172, 185, 193, 206, 223, 225, 230, 238, 249, 256, 265, 272, 276, 280, 292, 307, 316, 318, 348, 386, 394, 394, 473, 520]}}, "density_of_states": {"bin_width_cm-1": 40, "percent_of_modes": [2, 7, 9, 9, 12, 14, 14, 10, 8, 7, 1, 3, 3, 0], "percent_imaginary": 2.8}, "mean_frequency_cm-1": null, "zero_point_energy_meV_per_atom": null, "vibrational_entropy_J_per_K_mol_atoms": null, "isochoric_heat_capacity_J_per_K_mol_atoms": null}, "ground_state": {"method": "r²SCAN", "program": "our DFT code", "energy_above_hull_meV_per_atom": 115, "magnetic_order": "none"}, "notes_on_the_results": {"notes": ["There are imaginary modes at 8 of the 8 wavevectors that were calculated. The lowest calculated mode is 94i cm⁻¹ at q = (1/2, 0, 0). It has 58% of its kinetic energy on Zn and 38% on F. So the crystal would distort at 0 K, unless zero-point motion prevents it. Heat can make such a structure stable, which harmonic phonons can't show.", "The sums over the modes don't count as values, since they need every mode to be real. With every imaginary mode, which is 2.8% of all, taken as a real one of the same size, the sums over the zone give a mean frequency of 229 cm⁻¹, a zero-point energy of 42.6 meV per atom, and at 298 K an entropy of 27.9 and a heat capacity of 22.2 J/(K·mol of atoms). The lowest gap in the spectrum runs from 447 to 466 cm⁻¹."]}, "run_times": {"this_property": ["Our DFT code, r²SCAN single point, 178 runs: from 6 s (12 atoms, 64 k-points) to 52 s (24 atoms, 32 k-points) on 4 vCPUs, summing to 67 min.", "Our DFT code, r²SCAN DFPT permittivity and Born charges with their ground state (12 atoms, 48 k-points, further k-points of its own for the field's response): 19 s on 16 vCPUs (Intel Xeon).", "phonopy, phonon spectrum and thermal properties from given force constants (12 atoms): 13 s on 4 vCPUs (Intel Xeon).", "phonopy, phonon density of states from given force constants (12 atoms): 5 s on 4 vCPUs (Intel Xeon).", "phonopy, phonon dispersion from given force constants (12 atoms): 1 s on 4 vCPUs (Intel Xeon).", "Together these used 4.6 vCPU-hours."]}}